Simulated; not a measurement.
{"material": "amorphous GeO₂ on InP", "family": "amorphous insulators on silicon, germanium and other cubic channels", "design": {"channel": "InP", "host": "Ge", "guest": null, "share": 0.2, "nitrogen": 0}, "what": "one periodic stack of amorphous GeO₂ and InP(001), with two interfaces", "formula": "In48Ge53O118P40", "method": "A stack is periodic, with two abrupt interfaces on InP(001), and has no native oxide, interlayer, hydrogen or fixed charge. Both of the channel's faces end in In. The insulator has just enough extra anions to take the electrons of the faces' cut bonds. The insulator was melted and quenched between the faces by the learned potential PET-MAD, with every mass set to 25 u, under restraints that keep the channel whole, its back bonds free of anions, the anions apart and the film unpolarised. Then r²SCAN relaxed it for up to about eight steps at one k-point, with the channel's inner planes held, and lined up the two sides by the potentials at their atoms. The insulator's edges are medians over 6 cells of the glass alone, which PET-MAD quenched and r²SCAN relaxed. They are from PBE0 with 1/ε∞ of exact exchange, in one snapshot of PET-MAD's zero-point and 300 K vibrations. The channel's edges are HSE06's at r²SCAN's lattice, with the valence edge raised as spin–orbit coupling raises r²SCAN's. The code is our DFT code, but for the channel's lattice and spin–orbit shift and the glass's ε∞, which are VASP's.", "check_against_measurements": {"summary": "This method failed its check, against internal photoemission from one group on 12 channels and photoemission from seven groups on silicon. Between channels, a change in the insulator's conduction edge over the channel's valence edge was 0.68 eV off (root mean square), where 0.5 was allowed and predicting no change gives 0.70. A change of insulator was 0.69 eV off for electrons, against 0.64, and 0.87 for holes, against 0.92. Without silica, both were about twice as far off as predicting no change. Against internal photoemission, the conduction edges of insulators other than silica lay 0.5 eV too low on silicon, on average, and 0.5 eV too high on germanium. Barriers for holes were 0.7 eV too high on average, and Al₂O₃'s and HfO₂'s on silicon 0.9 to 2.3 eV too high. Nine of the alloy channels weren't compared, SiGe among them. The channel's gap, which the barrier for electrons subtracts, is unchecked, as are the density, the permittivity and the bonds.", "properties": {}}, "caveats": ["The potential feels no long-range field, and it sets where the ions near the interface end up, and so the interface's dipole. Melting eight pairs again in r²SCAN moved their mean barriers by up to 0.7 eV, and the standard errors leave that out.", "A stack has a gap if r²SCAN gives it over 0.3 eV at its one k-point. The others are averaged in, and the mean is unsound if they are the majority.", "By our own rule, a cell is partly crystallised if its cations' strongest Bragg peak is over half a perfect crystal's. Glassy ones have 0.15 to 0.4 of it, and some lie between.", "The hybrid's gaps of these glasses can miss those of real films by about 2 eV either way. Silica's is 9.9 eV against a measured 8.9 (Afanas'ev and Stesmans, 2000)."], "this_stack": {"electron_barrier_ev": 1.581, "hole_barrier_ev": 3.735, "r2scan_gap_at_one_k_point_ev": 0.932}, "mean_of_all_stacks": {"electron_barrier_ev": 1.471, "hole_barrier_ev": 3.845, "percent_with_a_gap": 70.0}, "partly_crystallised": false, "strongest_bragg_peak_of_the_cations": 0.262, "mean_atom_of_the_channel_faces": {"bonds_to_insulator_anions": 2.438, "bonds_to_insulator_cations": 0.312, "bonds_along_the_face": 0.0, "share_with_under_four_bonds": 0.125}, "largest_force_left_ev_angstrom": 0.22, "quench_ps": 13.8, "structure_from_learned_potential": {"lattice_angstrom": [[11.81, 0.0, 0.0], [0.0, 11.81, 0.0], [0.0, 0.0, 36.783]], "sites_fractional": [["In", 0.0198, 0.0312, 0.4108], ["In", 0.2714, 0.2463, 0.4029], ["In", 0.0318, 0.518, 0.4017], ["In", 0.2513, 0.7608, 0.4053], ["In", 0.5099, 0.9993, 0.4115], ["In", 0.7852, 0.2938, 0.4023], ["In", 0.5043, 0.4909, 0.4172], ["In", 0.7629, 0.7579, 0.3869], ["P", 0.1373, 0.3738, 0.3623], ["P", 0.3944, 0.1247, 0.3601], ["P", 0.122, 0.8836, 0.3641], ["P", 0.3913, 0.6299, 0.3692], ["P", 0.6276, 0.3891, 0.3666], ["P", 0.8849, 0.1355, 0.3642], ["P", 0.624, 0.8897, 0.3598], ["P", 0.893, 0.6222, 0.3582], ["In", 0.0075, 0.2552, 0.3217], ["In", 0.2546, 0.004, 0.3234], ["In", 0.0111, 0.7606, 0.3204], ["In", 0.261, 0.5072, 0.3245], ["In", 0.5072, 0.2572, 0.322], ["In", 0.7588, 0.0122, 0.3219], ["In", 0.5005, 0.7515, 0.3227], ["In", 0.7514, 0.5026, 0.3213], ["P", 0.125, 0.125, 0.2809], ["P", 0.375, 0.375, 0.2809], ["P", 0.125, 0.625, 0.2809], ["P", 0.375, 0.875, 0.2809], ["P", 0.625, 0.125, 0.2809], ["P", 0.875, 0.375, 0.2809], ["P", 0.625, 0.625, 0.2809], ["P", 0.875, 0.875, 0.2809], ["In", 0.0, 0.0, 0.2408], ["In", 0.25, 0.25, 0.2408], ["In", 0.0, 0.5, 0.2408], ["In", 0.25, 0.75, 0.2408], ["In", 0.5, 0.0, 0.2408], ["In", 0.75, 0.25, 0.2408], ["In", 0.5, 0.5, 0.2408], ["In", 0.75, 0.75, 0.2408], ["P", 0.125, 0.375, 0.2007], ["P", 0.375, 0.125, 0.2007], ["P", 0.125, 0.875, 0.2007], ["P", 0.375, 0.625, 0.2007], ["P", 0.625, 0.375, 0.2007], ["P", 0.875, 0.125, 0.2007], ["P", 0.625, 0.875, 0.2007], ["P", 0.875, 0.625, 0.2007], ["In", 0.0, 0.25, 0.1605], ["In", 0.25, 0.0, 0.1605], ["In", 0.0, 0.75, 0.1605], ["In", 0.25, 0.5, 0.1605], ["In", 0.5, 0.25, 0.1605], ["In", 0.75, 0.0, 0.1605], ["In", 0.5, 0.75, 0.1605], ["In", 0.75, 0.5, 0.1605], ["P", 0.125, 0.125, 0.1204], ["P", 0.375, 0.375, 0.1204], ["P", 0.125, 0.625, 0.1204], ["P", 0.375, 0.875, 0.1204], ["P", 0.625, 0.125, 0.1204], ["P", 0.875, 0.375, 0.1204], ["P", 0.625, 0.625, 0.1204], ["P", 0.875, 0.875, 0.1204], ["In", 0.9965, 0.002, 0.0817], ["In", 0.2535, 0.2519, 0.0818], ["In", 0.9967, 0.5023, 0.0814], ["In", 0.2384, 0.7614, 0.0829], ["In", 0.5039, 0.9989, 0.0814], ["In", 0.7443, 0.2538, 0.0789], ["In", 0.4998, 0.5022, 0.0792], ["In", 0.7441, 0.7525, 0.0796], ["P", 0.1352, 0.3857, 0.0443], ["P", 0.3865, 0.1323, 0.0433], ["P", 0.1054, 0.8686, 0.0415], ["P", 0.3684, 0.6404, 0.0466], ["P", 0.6101, 0.3686, 0.0355], ["P", 0.8787, 0.1287, 0.0408], ["P", 0.6182, 0.8755, 0.0382], ["P", 0.8627, 0.6171, 0.0407], ["In", 0.0213, 0.2515, 0.0075], ["In", 0.242, 0.0041, 0.0154], ["In", 0.9882, 0.7259, 0.9977], ["In", 0.2275, 0.539, 0.0057], ["In", 0.4977, 0.2276, 0.9892], ["In", 0.7572, 0.9951, 0.0032], ["In", 0.4618, 0.7652, 0.0012], ["In", 0.7655, 0.4692, 0.0013], ["O", 0.09, 0.9658, 0.6947], ["Ge", 0.6512, 0.5368, 0.5063], ["O", 0.042, 0.013, 0.7682], ["Ge", 0.2718, 0.1135, 0.6012], ["O", 0.566, 0.5024, 0.4698], ["O", 0.2432, 0.3306, 0.8766], ["Ge", 0.2858, 0.8429, 0.6126], ["O", 0.538, 0.9411, 0.9452], ["O", 0.5062, 0.8058, 0.8809], ["O", 0.7706, 0.007, 0.9451], ["Ge", 0.7035, 0.4127, 0.5873], ["Ge", 0.3742, 0.4144, 0.7007], ["O", 0.5344, 0.0496, 0.8748], ["O", 0.8354, 0.4028, 0.8297], ["O", 0.927, 0.8919, 0.9009], ["O", 0.1928, 0.7688, 0.4665], ["O", 0.6356, 0.4632, 0.5484], ["Ge", 0.2152, 0.6166, 0.735], ["O", 0.6658, 0.8668, 0.5704], ["O", 0.9391, 0.2009, 0.8043], ["Ge", 0.0388, 0.09, 0.8079], ["Ge", 0.3292, 0.1798, 0.7392], ["O", 0.727, 0.2665, 0.5827], ["Ge", 0.1124, 0.5431, 0.8141], ["Ge", 0.732, 0.8968, 0.462], ["O", 0.841, 0.8172, 0.8322], ["O", 0.0255, 0.9354, 0.4572], ["Ge", 0.8119, 0.423, 0.7045], ["O", 0.0007, 0.584, 0.4598], ["O", 0.3717, 0.1224, 0.956], ["Ge", 0.5153, 0.7894, 0.6579], ["O", 0.1067, 0.642, 0.522], ["O", 0.1625, 0.15, 0.8283], ["O", 0.932, 0.4451, 0.6782], ["Ge", 0.8529, 0.1716, 0.6829], ["Ge", 0.3946, 0.9801, 0.9441], ["O", 0.9103, 0.1724, 0.5066], ["O", 0.9134, 0.6411, 0.6373], ["O", 0.5382, 0.7075, 0.9552], ["O", 0.6657, 0.166, 0.9797], ["Ge", 0.775, 0.4715, 0.7908], ["O", 0.7134, 0.5265, 0.6934], ["Ge", 0.5724, 0.8089, 0.9235], ["O", 0.3429, 0.8971, 0.981], ["O", 0.0937, 0.3115, 0.9521], ["Ge", 0.7524, 0.1534, 0.94], ["O", 0.4313, 0.8412, 0.6229], ["O", 0.2505, 0.9852, 0.4878], ["O", 0.3167, 0.1472, 0.5576], ["O", 0.0951, 0.8778, 0.5309], ["O", 0.1287, 0.7206, 0.7152], ["O", 0.7767, 0.8726, 0.5069], ["O", 0.1724, 0.6073, 0.4229], ["O", 0.6056, 0.0142, 0.8025], ["O", 0.9052, 0.3799, 0.9816], ["Ge", 0.392, 0.7964, 0.7343], ["O", 0.2859, 0.8947, 0.7241], ["O", 0.6153, 0.4369, 0.626], ["O", 0.3567, 0.1089, 0.699], ["O", 0.8947, 0.2007, 0.9397], ["O", 0.5956, 0.671, 0.6449], ["O", 0.1829, 0.1402, 0.9087], ["O", 0.4914, 0.5, 0.6932], ["Ge", 0.6412, 0.3874, 0.9145], ["O", 0.7149, 0.8045, 0.9136], ["O", 0.1819, 0.1706, 0.7435], ["O", 0.9734, 0.1688, 0.7107], ["O", 0.1187, 0.6373, 0.9793], ["Ge", 0.1489, 0.2192, 0.8698], ["O", 0.1858, 0.095, 0.4209], ["O", 0.5889, 0.9017, 0.6787], ["O", 0.7338, 0.2358, 0.4522], ["O", 0.7965, 0.5256, 0.4973], ["O", 0.048, 0.7486, 0.5915], ["O", 0.6101, 0.4402, 0.8723], ["Ge", 0.0355, 0.2474, 0.4837], ["O", 0.7727, 0.7724, 0.4404], ["Ge", 0.3866, 0.4397, 0.9399], ["Ge", 0.9573, 0.3216, 0.8307], ["O", 0.8443, 0.4342, 0.7515], ["O", 0.9718, 0.1887, 0.4421], ["Ge", 0.1442, 0.6251, 0.4739], ["Ge", 0.178, 0.8463, 0.6945], ["O", 0.3519, 0.9041, 0.4218], ["O", 0.3133, 0.3228, 0.9599], ["O", 0.6301, 0.2312, 0.8343], ["O", 0.8893, 0.1936, 0.6379], ["O", 0.5939, 0.9402, 0.4565], ["O", 0.7734, 0.0487, 0.6908], ["Ge", 0.0778, 0.0773, 0.7258], ["Ge", 0.724, 0.7739, 0.5378], ["O", 0.8286, 0.6975, 0.562], ["O", 0.0683, 0.4375, 0.6205], ["O", 0.9903, 0.3831, 0.4983], ["O", 0.4917, 0.8718, 0.7592], ["Ge", 0.9374, 0.4956, 0.6331], ["O", 0.631, 0.438, 0.7948], ["O", 0.1684, 0.2048, 0.6199], ["O", 0.2243, 0.975, 0.605], ["Ge", 0.249, 0.2518, 0.5327], ["O", 0.57, 0.1567, 0.6769], ["Ge", 0.2192, 0.2089, 0.9492], ["Ge", 0.8387, 0.8453, 0.9354], ["Ge", 0.9071, 0.4735, 0.4724], ["O", 0.7964, 0.6166, 0.7975], ["O", 0.6947, 0.2504, 0.9087], ["O", 0.2563, 0.5031, 0.7073], ["Ge", 0.8551, 0.195, 0.5907], ["O", 0.3752, 0.3207, 0.6636], ["Ge", 0.573, 0.3665, 0.8316], ["Ge", 0.4409, 0.9337, 0.8679], ["O", 0.1953, 0.3557, 0.5625], ["O", 0.7293, 0.4902, 0.9382], ["O", 0.8033, 0.6181, 0.8731], ["O", 0.4059, 0.1207, 0.4419], ["O", 0.1609, 0.3186, 0.4525], ["O", 0.3824, 0.4944, 0.8963], ["Ge", 0.1312, 0.7505, 0.5525], ["O", 0.5245, 0.3691, 0.9447], ["O", 0.0004, 0.9983, 0.8428], ["O", 0.3432, 0.3191, 0.5039], ["Ge", 0.2793, 0.3964, 0.4687], ["O", 0.2428, 0.5487, 0.8375], ["Ge", 0.8707, 0.6727, 0.8339], ["Ge", 0.7596, 0.9546, 0.5939], ["O", 0.8446, 0.0573, 0.5734], ["Ge", 0.6005, 0.5318, 0.6622], ["Ge", 0.9049, 0.7379, 0.6009], ["O", 0.4256, 0.3782, 0.8287], ["Ge", 0.8767, 0.9363, 0.8578], ["O", 0.3359, 0.9506, 0.9017], ["O", 0.441, 0.7335, 0.6951], ["O", 0.6278, 0.6796, 0.519], ["O", 0.2179, 0.7958, 0.6524], ["O", 0.3708, 0.5383, 0.9729], ["O", 0.8385, 0.4595, 0.5998], ["Ge", 0.0972, 0.3145, 0.5953], ["O", 0.2649, 0.7569, 0.5747], ["O", 0.1235, 0.5647, 0.7683], ["Ge", 0.2958, 0.0248, 0.4449], ["O", 0.2564, 0.5309, 0.4854], ["O", 0.3306, 0.6816, 0.7578], ["O", 0.4009, 0.1147, 0.6245], ["O", 0.4001, 0.1131, 0.7755], ["O", 0.6713, 0.0387, 0.6205], ["Ge", 0.1316, 0.8961, 0.4857], ["Ge", 0.3215, 0.4389, 0.8563], ["O", 0.3664, 0.3843, 0.4298], ["Ge", 0.4293, 0.182, 0.6646], ["O", 0.8478, 0.8629, 0.6193], ["O", 0.1586, 0.1377, 0.9873], ["O", 0.3863, 0.9332, 0.8246], ["O", 0.8865, 0.4265, 0.427], ["O", 0.0757, 0.4003, 0.8188], ["Ge", 0.6464, 0.0326, 0.6666], ["Ge", 0.839, 0.1448, 0.4666], ["O", 0.7696, 0.0421, 0.8604], ["O", 0.9406, 0.459, 0.9095], ["O", 0.8771, 0.8624, 0.9817], ["O", 0.7691, 0.2832, 0.6995], ["O", 0.8177, 0.0118, 0.4467], ["Ge", 0.6382, 0.0862, 0.8422], ["O", 0.0153, 0.6352, 0.8357], ["O", 0.1353, 0.1833, 0.5118], ["Ge", 0.9555, 0.3384, 0.9366], ["O", 0.0056, 0.2691, 0.8745], ["Ge", 0.8446, 0.5721, 0.9152], ["Ge", 0.4666, 0.987, 0.7873], ["O", 0.9763, 0.261, 0.5743], ["O", 0.8839, 0.6849, 0.9433], ["O", 0.3773, 0.3216, 0.7393]]}, "structure_after_r2scan": {"lattice_angstrom": [[11.81, 0.0, 0.0], [0.0, 11.81, 0.0], [0.0, 0.0, 36.783]], "sites_fractional": [["In", 0.0303, 0.0287, 0.4064], ["In", 0.2596, 0.2534, 0.3931], ["In", 0.0375, 0.4772, 0.4049], ["In", 0.2444, 0.7565, 0.4045], ["In", 0.5225, 0.9858, 0.4152], ["In", 0.7714, 0.2713, 0.3987], ["In", 0.4977, 0.4791, 0.4142], ["In", 0.7639, 0.7444, 0.3852], ["P", 0.1325, 0.3745, 0.3534], ["P", 0.397, 0.1205, 0.3603], ["P", 0.1234, 0.8803, 0.3615], ["P", 0.389, 0.6273, 0.3692], ["P", 0.6242, 0.3842, 0.3643], ["P", 0.8873, 0.1287, 0.3616], ["P", 0.6275, 0.8866, 0.3611], ["P", 0.8995, 0.6094, 0.36], ["In", 0.0011, 0.2499, 0.3187], ["In", 0.2568, 0.0051, 0.3232], ["In", 0.0053, 0.7541, 0.3211], ["In", 0.2642, 0.5128, 0.3227], ["In", 0.5033, 0.2541, 0.3215], ["In", 0.7569, 0.008, 0.3213], ["In", 0.4997, 0.7512, 0.3234], ["In", 0.7528, 0.5031, 0.3219], ["P", 0.125, 0.125, 0.2809], ["P", 0.375, 0.375, 0.2809], ["P", 0.125, 0.625, 0.2809], ["P", 0.375, 0.875, 0.2809], ["P", 0.625, 0.125, 0.2809], ["P", 0.875, 0.375, 0.2809], ["P", 0.625, 0.625, 0.2809], ["P", 0.875, 0.875, 0.2809], ["In", 0.0, 0.0, 0.2408], ["In", 0.25, 0.25, 0.2408], ["In", 0.0, 0.5, 0.2408], ["In", 0.25, 0.75, 0.2408], ["In", 0.5, 0.0, 0.2408], ["In", 0.75, 0.25, 0.2408], ["In", 0.5, 0.5, 0.2408], ["In", 0.75, 0.75, 0.2408], ["P", 0.125, 0.375, 0.2007], ["P", 0.375, 0.125, 0.2007], ["P", 0.125, 0.875, 0.2007], ["P", 0.375, 0.625, 0.2007], ["P", 0.625, 0.375, 0.2007], ["P", 0.875, 0.125, 0.2007], ["P", 0.625, 0.875, 0.2007], ["P", 0.875, 0.625, 0.2007], ["In", 0.0, 0.25, 0.1605], ["In", 0.25, 0.0, 0.1605], ["In", 0.0, 0.75, 0.1605], ["In", 0.25, 0.5, 0.1605], ["In", 0.5, 0.25, 0.1605], ["In", 0.75, 0.0, 0.1605], ["In", 0.5, 0.75, 0.1605], ["In", 0.75, 0.5, 0.1605], ["P", 0.125, 0.125, 0.1204], ["P", 0.375, 0.375, 0.1204], ["P", 0.125, 0.625, 0.1204], ["P", 0.375, 0.875, 0.1204], ["P", 0.625, 0.125, 0.1204], ["P", 0.875, 0.375, 0.1204], ["P", 0.625, 0.625, 0.1204], ["P", 0.875, 0.875, 0.1204], ["In", 0.9943, 0.0034, 0.0817], ["In", 0.2525, 0.2526, 0.0814], ["In", 0.9993, 0.4993, 0.0813], ["In", 0.2439, 0.7553, 0.0825], ["In", 0.5052, 0.9979, 0.0807], ["In", 0.7442, 0.2512, 0.0783], ["In", 0.4992, 0.5012, 0.0792], ["In", 0.7437, 0.7521, 0.08], ["P", 0.1342, 0.3837, 0.0416], ["P", 0.3821, 0.1286, 0.0415], ["P", 0.1053, 0.8656, 0.0425], ["P", 0.3646, 0.6313, 0.0427], ["P", 0.6041, 0.3649, 0.0345], ["P", 0.8726, 0.12, 0.038], ["P", 0.6162, 0.8702, 0.0364], ["P", 0.8625, 0.6157, 0.0412], ["In", 0.0196, 0.2432, 0.0073], ["In", 0.2405, 0.9972, 0.0139], ["In", 0.9924, 0.7281, 0.0008], ["In", 0.2201, 0.5375, 0.0006], ["In", 0.4877, 0.2233, 0.9881], ["In", 0.7572, 0.9805, 0.9986], ["In", 0.4597, 0.7627, 0.9995], ["In", 0.763, 0.4667, 0.0033], ["O", 0.0503, 0.9294, 0.6919], ["Ge", 0.633, 0.5038, 0.5043], ["O", 0.0181, 0.9703, 0.7668], ["Ge", 0.2448, 0.0919, 0.5924], ["O", 0.5513, 0.4675, 0.4674], ["O", 0.2246, 0.2947, 0.8703], ["Ge", 0.2574, 0.8207, 0.6092], ["O", 0.5228, 0.9339, 0.9385], ["O", 0.4918, 0.7901, 0.8766], ["O", 0.7583, 0.9971, 0.9417], ["Ge", 0.6733, 0.3769, 0.5861], ["Ge", 0.3458, 0.3804, 0.6962], ["O", 0.5061, 0.0327, 0.8663], ["O", 0.8199, 0.3682, 0.8243], ["O", 0.9099, 0.8497, 0.8969], ["O", 0.19, 0.7614, 0.4651], ["O", 0.6236, 0.4148, 0.5432], ["Ge", 0.1829, 0.5812, 0.7295], ["O", 0.6368, 0.834, 0.5668], ["O", 0.9223, 0.1636, 0.7982], ["Ge", 0.0183, 0.0517, 0.806], ["Ge", 0.2939, 0.1393, 0.7311], ["O", 0.695, 0.2298, 0.5856], ["Ge", 0.0939, 0.5024, 0.8079], ["Ge", 0.7099, 0.8363, 0.4627], ["O", 0.8342, 0.7833, 0.8259], ["O", 0.0269, 0.9273, 0.4515], ["Ge", 0.7855, 0.39, 0.6995], ["O", 0.9938, 0.5473, 0.4595], ["O", 0.3529, 0.1092, 0.9514], ["Ge", 0.4796, 0.7558, 0.6554], ["O", 0.0799, 0.6391, 0.5171], ["O", 0.144, 0.1096, 0.8254], ["O", 0.909, 0.4086, 0.6744], ["Ge", 0.8193, 0.1351, 0.6811], ["Ge", 0.3778, 0.9673, 0.9402], ["O", 0.8324, 0.124, 0.5028], ["O", 0.9124, 0.6101, 0.6335], ["O", 0.5261, 0.7001, 0.9525], ["O", 0.6498, 0.1588, 0.978], ["Ge", 0.7575, 0.4385, 0.7865], ["O", 0.6933, 0.4953, 0.6849], ["Ge", 0.5573, 0.7982, 0.9195], ["O", 0.3334, 0.8866, 0.9783], ["O", 0.0757, 0.2903, 0.9498], ["Ge", 0.7299, 0.1398, 0.9378], ["O", 0.4024, 0.8141, 0.6197], ["O", 0.2478, 0.9843, 0.483], ["O", 0.275, 0.1223, 0.5474], ["O", 0.089, 0.8779, 0.5265], ["O", 0.0988, 0.6832, 0.7079], ["O", 0.7678, 0.8132, 0.5059], ["O", 0.1519, 0.6085, 0.4205], ["O", 0.5793, 0.9833, 0.7955], ["O", 0.8968, 0.3748, 0.9817], ["Ge", 0.3559, 0.7627, 0.731], ["O", 0.2518, 0.8633, 0.72], ["O", 0.5735, 0.4089, 0.6207], ["O", 0.3062, 0.081, 0.6877], ["O", 0.8668, 0.1981, 0.9351], ["O", 0.5586, 0.6377, 0.6419], ["O", 0.1601, 0.1152, 0.9072], ["O", 0.4688, 0.4615, 0.6921], ["Ge", 0.6194, 0.3585, 0.9094], ["O", 0.6993, 0.7915, 0.9087], ["O", 0.1485, 0.1314, 0.7388], ["O", 0.934, 0.1283, 0.7108], ["O", 0.1046, 0.6322, 0.975], ["Ge", 0.1283, 0.1836, 0.8664], ["O", 0.19, 0.1049, 0.4186], ["O", 0.5531, 0.8662, 0.6771], ["O", 0.6914, 0.1624, 0.4357], ["O", 0.7774, 0.5144, 0.493], ["O", 0.0078, 0.7583, 0.5839], ["O", 0.5922, 0.4075, 0.8663], ["Ge", 0.9568, 0.1993, 0.4902], ["O", 0.7373, 0.7138, 0.438], ["Ge", 0.3658, 0.4213, 0.934], ["Ge", 0.9401, 0.284, 0.8249], ["O", 0.8183, 0.3989, 0.7459], ["O", 0.9306, 0.1534, 0.4433], ["Ge", 0.1313, 0.6182, 0.471], ["Ge", 0.1439, 0.8143, 0.6906], ["O", 0.3453, 0.904, 0.4161], ["O", 0.2916, 0.3093, 0.9551], ["O", 0.6244, 0.1981, 0.8255], ["O", 0.868, 0.1504, 0.6367], ["O", 0.576, 0.8917, 0.4594], ["O", 0.7341, 0.0162, 0.6888], ["Ge", 0.0414, 0.0375, 0.7244], ["Ge", 0.6991, 0.7315, 0.5385], ["O", 0.7967, 0.654, 0.5647], ["O", 0.0375, 0.4048, 0.6132], ["O", 0.9425, 0.343, 0.4984], ["O", 0.4593, 0.8338, 0.7552], ["Ge", 0.9125, 0.4633, 0.6301], ["O", 0.6131, 0.4081, 0.7902], ["O", 0.1399, 0.1801, 0.6114], ["O", 0.202, 0.9541, 0.6002], ["Ge", 0.201, 0.2222, 0.5222], ["O", 0.5283, 0.1211, 0.6736], ["Ge", 0.2041, 0.1893, 0.9463], ["Ge", 0.8268, 0.7982, 0.9322], ["Ge", 0.887, 0.4496, 0.4706], ["O", 0.7871, 0.5822, 0.7917], ["O", 0.6595, 0.2171, 0.9037], ["O", 0.2296, 0.4717, 0.7009], ["Ge", 0.8222, 0.1556, 0.591], ["O", 0.3491, 0.2967, 0.6568], ["Ge", 0.5583, 0.3301, 0.8265], ["Ge", 0.4166, 0.9123, 0.8638], ["O", 0.1438, 0.3262, 0.551], ["O", 0.7133, 0.4561, 0.9312], ["O", 0.7866, 0.5887, 0.8674], ["O", 0.424, 0.1034, 0.443], ["O", 0.135, 0.3484, 0.4366], ["O", 0.364, 0.4621, 0.8887], ["Ge", 0.1026, 0.7467, 0.5481], ["O", 0.5035, 0.3517, 0.9403], ["O", 0.9772, 0.9681, 0.8422], ["O", 0.2919, 0.285, 0.4916], ["Ge", 0.2542, 0.3927, 0.4608], ["O", 0.2305, 0.5047, 0.827], ["Ge", 0.8592, 0.6385, 0.8288], ["Ge", 0.7254, 0.9173, 0.5936], ["O", 0.8121, 0.0189, 0.5732], ["Ge", 0.569, 0.4981, 0.6587], ["Ge", 0.8797, 0.7096, 0.6], ["O", 0.4105, 0.3336, 0.8232], ["Ge", 0.8551, 0.8985, 0.8552], ["O", 0.3159, 0.9314, 0.8984], ["O", 0.3978, 0.6996, 0.6906], ["O", 0.5988, 0.6409, 0.5201], ["O", 0.1826, 0.7739, 0.6473], ["O", 0.3498, 0.5305, 0.9631], ["O", 0.8038, 0.431, 0.5999], ["Ge", 0.0607, 0.2831, 0.5876], ["O", 0.2332, 0.7356, 0.5715], ["O", 0.0896, 0.53, 0.762], ["Ge", 0.3005, 0.0264, 0.441], ["O", 0.2439, 0.5229, 0.4823], ["O", 0.2944, 0.6473, 0.7536], ["O", 0.377, 0.105, 0.6136], ["O", 0.3745, 0.0714, 0.7646], ["O", 0.6334, 0.0014, 0.6187], ["Ge", 0.1314, 0.8931, 0.4817], ["Ge", 0.3056, 0.3991, 0.8497], ["O", 0.3552, 0.3789, 0.4249], ["Ge", 0.3936, 0.1548, 0.657], ["O", 0.8082, 0.8243, 0.6201], ["O", 0.1485, 0.1232, 0.9859], ["O", 0.3597, 0.9058, 0.8205], ["O", 0.8689, 0.3989, 0.4256], ["O", 0.057, 0.3599, 0.8097], ["Ge", 0.6075, 0.9982, 0.6649], ["Ge", 0.7956, 0.0853, 0.4575], ["O", 0.7444, 0.9994, 0.8534], ["O", 0.9307, 0.4358, 0.9056], ["O", 0.8655, 0.8374, 0.9765], ["O", 0.7359, 0.2529, 0.6925], ["O", 0.7977, 0.9455, 0.4429], ["Ge", 0.6177, 0.0536, 0.8355], ["O", 0.0019, 0.595, 0.8312], ["O", 0.0863, 0.147, 0.5032], ["Ge", 0.9375, 0.327, 0.9376], ["O", 0.9871, 0.2358, 0.8681], ["Ge", 0.8244, 0.5388, 0.9095], ["Ge", 0.4398, 0.9524, 0.7825], ["O", 0.9369, 0.2219, 0.5693], ["O", 0.8555, 0.6475, 0.9399], ["O", 0.3421, 0.2811, 0.7324]]}, "definitions": "The barrier for holes is the channel's valence edge less the insulator's, and that for electrons is the insulator's conduction edge less the channel's. By our own rule, the glass's valence edge passes over one filled level for every 20 anions, which in oxides usually puts it 0.2 to 0.7 eV under the highest, and with nitrogen can put it further. Its conduction edge passes over up to as many empty levels that are spread over fewer than ten atoms.", "run_times": ["r²SCAN and HSE06 on the channel's crystal in our DFT code (8 atoms): 28 s on 16 vCPUs (AMD EPYC).", "melt, quench and vibrations of the glass with PET-MAD, 6 runs (114 atoms): 2,234 to 2,953 s each on 4 vCPUs (AMD EPYC).", "r²SCAN relaxation of the glass in our DFT code, 6 runs (114 atoms): 148 to 634 s each on 16 vCPUs (AMD EPYC, Intel Xeon).", "levels of the glass in our DFT code, once with HSE06 and twice with dielectric-dependent PBE0, 6 runs (114 atoms): 408 to 4,064 s each on 16 vCPUs (AMD EPYC, Intel Xeon).", "melt and quench of the insulator on the channel with PET-MAD, 10 runs (259 atoms): 1,018 to 1,522 s each on 16 vCPUs (AMD EPYC, Intel Xeon).", "r²SCAN relaxation of the stack in our DFT code, 10 runs (259 atoms): 224 to 1,243 s each on 16 vCPUs (AMD EPYC, Intel Xeon)."]}